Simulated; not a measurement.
{"formula": "Sn5Te4Se", "space_group": "I4/mmm", "property": "orbital make-up of the electronic states", "method": {"name": "r²SCAN+rVV10, with Löwdin's projections of the states", "program": "our DFT code", "known_error": "In our tests on 61 crystals, our DFT code and VASP agreed within 0.05 eV on a centre and 1 point on a share nine times in ten, but another choice of orbitals often changes a share by 10 to 60% of itself, and typically moves a centre by 0.1 eV, or by 0.3 for an early metal's d and 0.7 for a metal's p."}, "notes": ["Our DFT code projects the states on free atoms' orbitals, made orthogonal by Löwdin's method, and our own script averages over energy, so counts and shares are approximate.", "A shell's centre is the mean energy of the middle 80% of its filled states, over all its element's atoms, and its marks are the means around their 10% and 90% points. Its count includes its share of the bonds, so a formally empty shell has one too.", "Energies are from the Fermi level, and states are counted down to −17 eV. A shell may have gaps between its marks, so its centre is a mean and needn't be a level. Weight in a distant band can pull a mark far out, and the centre too.", "Densities of states are of both spins, and are converged to about 5%, except beside narrow peaks and in dips. Those at the Fermi level are averaged over about 0.1 eV, so beside a steep edge they take in its tail.", "The rest of the states lies in shells that aren't named, such as most elements' outer s, or in no orbital, as between the atoms.", "These states are calculated without spin–orbit coupling, which would split Se 4p, Sn 5p and Te 5p."], "caution": "The crystal's structure or ground state is in some doubt; see the notes after the results.", "structure": {"cell": {"a": 4.433, "c": 31.322}, "sites": [["Sn", "2a", 0, 0, 0], ["Sn", "4e", 0, 0, 0.2007], ["Sn", "4e", 0, 0, 0.4044], ["Te", "4e", 0, 0, 0.0998], ["Te", "4e", 0, 0, 0.3014], ["Se", "2b", 0, 0, 0.5]], "relaxed_in": "r²SCAN+rVV10", "starting_structure": "a calculated one from the Alexandria database"}, "values": {"filled_shells": {"Sn 5s": {"electrons_per_atom": 1.9, "centre_eV": -6.6, "lower_mark_eV": -9.5, "upper_mark_eV": -1.4}, "Sn 5p": {"electrons_per_atom": 1.9, "centre_eV": null, "lower_mark_eV": null, "upper_mark_eV": -1.5}, "Te 5s": {"electrons_per_atom": 1.8, "centre_eV": -11.78, "lower_mark_eV": -12.6, "upper_mark_eV": -7.7}, "Te 5p": {"electrons_per_atom": 4.3, "centre_eV": -3.32, "lower_mark_eV": -6.9, "upper_mark_eV": -1.2}, "Se 4p": {"electrons_per_atom": 4.5, "centre_eV": -3.42, "lower_mark_eV": -6.5, "upper_mark_eV": -1.7}}, "states_at_the_fermi_level_per_eV_per_atom": 0.022, "mean_states_per_eV_per_atom_in_ranges_from_the_fermi_level": {"−1.5 to 0 eV": 0.34, "−0.3 to 0 eV": 0.024, "0 to 0.3 eV": 0.059, "0 to 1.5 eV": 0.47}, "shares_at_the_fermi_level_percent": {"Sn 5p": 59, "Te 5p": 16, "Sn 5s": 8, "Te 5s": 4, "Se 4p": 2, "the rest": 11}, "states_at_the_fermi_level_per_eV_per_atom_of_its_element": {"Sn 5s": 0.003, "Sn 5p": 0.026, "Te 5s": 0.002, "Te 5p": 0.008, "Se 4p": 0.005}}, "ground_state": {"method": "r²SCAN+rVV10", "program": "our DFT code", "energy_above_hull_meV_per_atom": 24, "magnetic_order": "none"}, "notes_on_the_results": {"notes": ["Part of Sn 5p lies far down, among the s bands, which pull its lower mark down to −11.2 eV, and can pull its centre too, which comes out at −4.24 eV, so neither is given as a value.", "Within 1.5 eV of the Fermi level the density of states, per eV and atom and averaged over about 0.1 eV, is highest (0.81) at +0.95 eV. Within 1.5 eV of the Fermi level it is lowest (0.008) at −0.05 eV.", "The remaining notes are on the crystal's structure and ground state.", "The ground state's bands, in r²SCAN+rVV10, touch or overlap only slightly, and that functional can close a real gap."]}, "run_times": {"this_property": ["Our DFT code, r²SCAN+rVV10 single point with density of states (10 atoms, 7×7×7 k-mesh, 15×15×15 k-mesh for the density of states): 50 s on 16 vCPUs (AMD EPYC)."]}}